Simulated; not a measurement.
{"formula": "Rb4IrO4", "space_group": "C2/m", "property": "magnetic ordering temperature, exchange couplings and magnons", "method": {"name": "r²SCAN fit to collinear orders' energies, with a classical Monte Carlo", "program": "Our DFT code and UppASD 6.0.2", "known_error": "On insulators in our tests, it came within a quarter of the measured ordering temperature for 8 of 17, and was mostly too high."}, "notes": ["These values belong to the calculated collinear order, which may well not be the real one, and another order would have others.", "The couplings are from the energies of collinear orders, with the relaxed crystal held. 16 runs were made, in cells of up to 36 atoms. The k-meshes have 12 to 30 points.", "The model leaves out anisotropy, which can hold a collinear order against a small gain.", "The Curie–Weiss temperature is much rougher than an ordering temperature, and can have the wrong sign where couplings compete.", "A coupling's neighbours are the number of such pairs that an atom of its first site has, on average.", "With the same couplings, quantum spins S would have mean-field and Curie–Weiss temperatures (S + 1)/S times as large as these classical ones.", "The values leave out spin–orbit coupling.", "The remaining notes are on the crystal's structure and ground state.", "The magnetic orders were compared without spin–orbit coupling, which is strong on Ir, and can change which is lowest.", "r²SCAN can choose the wrong magnetic order, or give one to a crystal that really has none."], "caution": "Some of these results are doubtful; see the notes after them.", "values": {"neel_temperature_K": null, "mean_field_temperature_K": null, "curie_weiss_temperature_K": -13, "model_keeps_the_order": false, "magnon_bandwidth_meV": null, "mean_spins_with_what_they_induce_μB": {"Ir": 3.0}, "chief_couplings": [{"pair": "Ir–Ir", "distance_Å": 5.84, "neighbours": 4, "spins": "half opposed", "J_meV": -0.55}, {"pair": "Ir–Ir", "distance_Å": 6.38, "neighbours": 2, "spins": "parallel", "J_meV": 0.09}, {"pair": "Ir–Ir", "distance_Å": 6.52, "neighbours": 2, "spins": "opposed", "J_meV": -0.57}, {"pair": "Ir–Ir", "distance_Å": 7.55, "neighbours": 4, "spins": "half opposed", "J_meV": 0.0}, {"pair": "Ir–Ir", "distance_Å": 9.12, "neighbours": 4, "spins": "opposed", "J_meV": -0.03}]}, "structure": {"cell": {"a": 9.687, "b": 6.519, "c": 6.38, "beta": 106.66}, "sites": [["Rb", "4i", 0.1904, 0, 0.5906], ["Rb", "4i", 0.3792, 0, 0.1456], ["Ir", "2a", 0, 0, 0], ["O", "8j", 0.1072, 0.2074, 0.1919]], "relaxed_in": "r²SCAN", "starting_structure": "a calculated one, made by putting other elements into a structure from the Materials Project or the Crystallography Open Database and relaxing it with the learned potential PET-OMat"}, "ground_state": {"method": "r²SCAN", "program": "our DFT code", "energy_above_hull_meV_per_atom": 0, "magnetic_order": "antiferromagnetic"}, "notes_on_the_results": {"notes": ["They are fitted to E = −Σ J e·e over pairs of unit vectors, so a positive J favours parallel spins. There are 5 couplings, out to 9.1 Å, which take in those of longer bonds. The fit misses the energies by 0.00 meV per spin, where those energies span 2.4 meV per spin.", "All of one atom's couplings add up to: Ir +1.42 meV. In such a sum each counts as positive where it favours this order. In the model, parallel spins lie 2.3 meV per spin above this order, with the structure held.", "Cooled in UppASD, the model ends in a spiral or canted state, 0.24 meV per spin below this order. That gain is 25.0% of the cooled state's energy. In that state the Ir–Ir pairs at 5.84 Å that are parallel in this order have a mean cosine of −0.50, and the Ir–Ir pairs at 6.52 Å that are opposed in this order have a mean cosine of −0.50.", "In a classical Monte Carlo (UppASD) the cooled state orders at 3.6 K, against 7.3 K in mean field. Since that state isn't the collinear order that was calculated, neither of its temperatures is given as a value.", "The remaining notes are on the crystal's structure and ground state.", "An estimate puts this formula's other structure higher. It rests on a stored DFT result in ABINIT's r²SCAN, shifted by a fit to the scale of our DFT code's r²SCAN. Only the shift depends on a structure that a learned potential relaxed.", "Without a U, the gap in r²SCAN of a compound with moments on an open d shell can be several times too narrow."]}, "run_times": {"this_property": ["Our DFT code, r²SCAN single point, 10 runs (spin-polarised): from 5 s (18 atoms, 24 k-points) to 27 s (36 atoms, 16 k-points) on 16 vCPUs (Intel Xeon), summing to 2.4 min.", "Our DFT code, r²SCAN single point, 6 runs (18 atoms, spin-polarised): from 18 s to 24 s (both of those: 24 k-points) on 4 vCPUs (Intel Xeon), summing to 2.0 min.", "UppASD, classical Heisenberg Monte Carlo temperature scan with the model's ground state (2 spins and 16 couplings per cell, supercells of some thousands of spins): 27 s on 16 vCPUs (Intel Xeon).", "Together these used 53 vCPU-minutes."]}}